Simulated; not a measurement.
{"formula": "Y2AsO", "space_group": "R-3m", "property": "electric field gradients and quadrupole couplings", "method": {"name": "r²SCAN", "program": "dft", "known_error": "In our tests on 74 crystals, 83 quadrupole couplings of various elements lay typically 10% from the measured ones, and within 25% four times in five, though small ones can be far off."}, "notes": ["The gradients are for atoms at rest. Vzz is the tensor's principal value of largest size. A coupling is the size of eQVzz/h, for the isotope's tabulated quadrupole moment Q (Stone, IAEA, INDC(NDS)-0833, 2021)."], "caution": "Some of these results are doubtful; see the notes after them.", "values": {"sites": {"Y": {"Vzz_1e21_V_per_m2": 3.22, "asymmetry": 0.0}, "As": {"Vzz_1e21_V_per_m2": 4.68, "asymmetry": 0.0, "Vzz_axis": "along c", "isotope": "75As", "quadrupole_coupling_size_MHz": 35.2, "highest_NQR_line_MHz": 17.6}, "O": {"Vzz_1e21_V_per_m2": -2.11, "asymmetry": 0.0, "isotope": "17O", "quadrupole_coupling_size_MHz": 1.3, "highest_NQR_line_MHz": 0.391}}}, "structure": {"cell": {"a": 3.783, "c": 18.292}, "sites": [["Y", "6c", 0, 0, 0.239], ["As", "3a", 0, 0, 0], ["O", "3b", 0, 0, 0.5]], "relaxed_in": "r²SCAN", "starting_structure": "a guess, made by putting other elements into a known structure and scaling its cell"}, "ground_state": {"method": "r²SCAN", "program": "dft", "energy_above_hull_meV_per_atom": 279, "magnetic_order": "none"}, "notes_on_the_results": {"notes": ["By Löwdin's projections, As's p orbital along the axis of Vzz holds 1.32 electrons, and the two across it 1.34 each on average. These counts move charge from anions to cations, so they compare only between sites with like neighbours, and to about 0.03 electron. In our tests an imbalance of under 0.2 electron followed the gradient poorly.", "At Y and O, a coarser mesh of k-points may change the gradient by up to a quarter, or by 0.04 × 10²¹ V/m² where it is small.", "The remaining notes are on the crystal's structure and ground state.", "Another structure of this formula, one from Alexandria in space group Pmmn, lies 237 meV per atom below the crystal."]}, "run_times": {"this_property": ["r²SCAN single point with electric field gradients (4 atoms, 13,500 k-points): 16 s on 16 vCPUs (AMD EPYC).", "r²SCAN single point with electric field gradients (4 atoms, 5,324 k-points): 21 s on 4 vCPUs (AMD EPYC).", "r²SCAN single point (4 atoms, 2,916 k-points): 13 s on 4 vCPUs (AMD EPYC).", "Together these used 6.5 vCPU-minutes."]}}